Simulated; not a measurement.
{"formula": "CaFeF4", "space_group": "I4/mcm", "property": "effective masses", "method": {"name": "r²SCAN+U without spin–orbit coupling or phonons, as the bare bands' conductivity masses, averaged over each edge's carriers at 300 K", "program": "The DFT code and BoltzTraP2 26.3.1"}, "notes": ["A carrier's mass is the harmonic mean over directions.", "The distance to the next band is the least at one k-point, among the states within 0.1 eV of the edge.", "The moments are held in their order, which a real crystal may have lost at 300 K. Another order, even of nearly the same energy, can halve or double a heavy mass.", "Values are capped at 50 mₑ. A heavier mass is only rough, and the interpolation's noise can make it far too light.", "These masses can depend strongly on the U, and with the same U two codes differed by a quarter in one of our tests. Real carriers in such a crystal may hop as small polarons, which are left out.", "Coordinates of k are in the reciprocal axes of the conventional cell.", "The remaining notes are on the crystal's structure and ground state.", "In our tests on five chlorides and bromides, the gap in r²SCAN with a U was up to 1.5 eV too narrow. We have tested no fluoride, whose gap may be several eV too narrow.", "r²SCAN+U can choose the wrong magnetic order, or give one to a crystal that really has none."], "caution": "Some of these results are doubtful; see the notes after them.", "structure": {"cell": {"a": 5.338, "c": 10.679}, "sites": [["Ca", "4a", 0, 0, 0.25], ["Fe", "4d", 0, 0.5, 0], ["F", "16l", 0.1996, 0.6996, 0.1265]], "relaxed_in": "r²SCAN+U (U = 2.5 eV on Fe)", "starting_structure": "a calculated one from the Alexandria database"}, "values": {"electron_mass_mₑ": 9.4, "electron_masses_by_direction_mₑ": {"in the ab plane": 9.9, "along c": 8.4}, "electron_density_of_states_mass_mₑ": 4.6, "effective_density_of_conduction_states_at_300_K_per_cm3": 2.5e+20, "conduction_bottom_at": "Γ", "distance_to_the_next_conduction_band_of_its_spin_eV": 0.32, "hole_mass_mₑ": "over 50", "hole_masses_by_direction_mₑ": {"in the ab plane": "over 50", "along c": "over 50"}, "hole_density_of_states_mass_mₑ": 33, "effective_density_of_valence_states_at_300_K_per_cm3": 4.8e+21, "valence_top_at": "zone-boundary point k = (0.5, 0.5, 0)", "distance_to_the_next_valence_band_of_its_spin_eV": 1.33}, "ground_state": {"method": "r²SCAN+U", "program": "dft", "energy_above_hull_meV_per_atom": 46, "magnetic_order": "antiferromagnetic"}, "notes_on_the_results": {"notes": ["Holes, whose edge lies at the zone-boundary point k = (0.5, 0.5, 0): 160 mₑ in the ab plane and 91 along c, with a harmonic mean of 130. Their density-of-states mass, with all bands and valleys, is 33.1 mₑ. At the edge's own wavevector, the next band of its spin lies 1.76 eV lower. Among the states within 0.1 eV of the edge, that vertical distance falls to about 1.33 eV.", "The remaining notes are on the crystal's structure and ground state.", "Learned potentials relaxed some other structures of this formula and put them higher, and DFT didn't calculate them, so one may still be lower."], "on_the_method": {"known_error": "We have no test on magnets or on bands as narrow as its electrons' and holes', whose masses depend strongly on the functional and the U, and whose real carriers often hop as small polarons."}}, "run_times": {"this_property": ["r²SCAN+U single point with band energies, 4 runs (12 atoms, 245 k-points, spin-polarised): from 14 s (bands at 80 k-points) to 32 s (bands at 320 k-points) on 16 vCPUs (AMD EPYC), summing to 93 s.", "BoltzTraP2, band interpolation and Boltzmann transport (12 atoms, 8 bands, 117 irreducible k-points): 6 s on 4 vCPUs (Intel Xeon).", "Together these used 25 vCPU-minutes."]}}